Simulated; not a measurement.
{"step": "C2H6* → 2 CH3*", "face": "MnP-type RhSi(011)", "about": "Part of a network of reactions for the thermal atomic layer deposition of RhSi on itself. The slab was cut from the crystal at rev-vdW-DF2's lattice (a = 5.570, b = 3.107, c = 6.393 Å), and is 7.0 Å thick, with its lowest 50% of atoms held and Si outermost. In rev-vdW-DF2 it had the lowest surface energy of 38 endings of 9 low-index faces that aren't polar, each in its smallest cell, at chemical potentials midway between those of the film's equilibria with its two neighbouring solids. In rev-vdW-DF2's tests of this slab with Cl, CO and an adatom, a finer k-mesh than the energies' moved an energy of adsorption by up to 0.02 eV (1.2%), and more held layers by 0.05 eV (3.8%), where the percentages are of those energies' mean size. The film is taken to be this form of the crystal, though it may grow in another, or be amorphous.", "method": "Plane-wave PAW DFT in our DFT code. rev-vdW-DF2 made the structures and vibrations, from starts that learned potentials proposed, and r²SCAN+rVV10, optB88-vdW and RPBE are single points on those structures. optB88-vdW is close kin to rev-vdW-DF2, so their agreement shows little, and RPBE has no dispersion, so it binds large fragments too weakly. A star marks what is adsorbed. Each fragment is alone in its cell on a clean face, where a film that grows is crowded and rough. Energies are electronic, with no zero-point energy unless they say so. The slab is Rh48Si48, with its lowest 48 atoms held, in a cell of 1.58 nm² by 25 Å, with a dipole correction. Its k-mesh is 2×2 shifted for structures and 2×2 shifted for energies, which are extrapolated from a Gaussian smearing of 0.2 eV. Each energy had a search for lower electronic states. rev-vdW-DF2's also tested for a magnet, and the other methods have spin only where it found one. Wavenumbers are with the slab held still, so by the reduced mass the stretch of a bond to one of its atoms is too low, by up to about half where that atom is much the lighter. Reactants and products are each at their lowest found, and apart, from runs that aren't among those timed here. Free molecules and solids were relaxed in rev-vdW-DF2 too, in cells and meshes of their own, and each method has one cutoff for them and the slab. Atoms count as bonded within 1.22 times the sum of their covalent radii plus 0.1 Å, and hollows of different stacking aren't told apart.", "search": "The learned potential PET-MAD began 18 scans and 40 guesses with the bonds half made, and refined the lowest, which it also tried at 24 other places. Another learned potential climbed from 32 copies of the lowest tops. DFT tried 3 of the lowest paths, and a lower one may exist. Moves between sites and conformers are taken to be faster than the step. One calculator jumped between all these structures, which is the likely cause of any warning on its trajectory's energy.", "known_errors": ["Against 15 barriers of small molecules on Ru, Rh, Ir and NiAl, derived from measurements (three are those of functionals that match molecular beams, one of them RPBE), the mean absolute error was 0.41 eV (46% of the mean size) in rev-vdW-DF2, 0.50 (55%) in r²SCAN+rVV10, 0.35 (39%) in optB88-vdW and 0.16 (18%) in RPBE. On average rev-vdW-DF2 put the 7 from the gas 0.56 eV (77%) too low, the 5 splittings on the surface 0.29 eV (31%) too low and the 3 recombinations 0.28 eV (22%) too high. In rev-vdW-DF2, 29 differences between them of over 0.2 eV (0.87 on average) were 58% off, and 86% had the right sign. So rev-vdW-DF2 missed our pass mark (0.2 eV and 25%, with differences under 50% off and 85% right in sign). RPBE met it. Trends between faces are barely tested. No measured case had a halogen, a precursor or a large ligand, or was on Mo or a silicide.", "A random 162 steps were searched again on PET-MAD alone, about three times as hard and from another seed. In rev-vdW-DF2 its top was over 0.1 eV lower (about 14% of a typical barrier) in 24, and that much higher in 11. Only 10 of the lower ones were converged saddles that lead to the products, and those were at most 0.5 eV lower.", "As a test of the program alone, VASP made r²SCAN+rVV10 single points on the same structures for 1099 steps of smaller fragments without spin. Its barriers differed from our DFT code's by a mean 0.004 eV (0.6% of their mean size), and by at most 0.03."], "outcome": "The top is a saddle that was converged on DFT's forces, with a negative curvature along its mode. DFT relaxations from its two sides gave the structures before and after it. Those could stop at 0.05 eV/Å, so either may be a shelf and no true minimum.", "top_above_the_reactants_eV": {"rev-vdW-DF2": 2.26, "r²SCAN+rVV10": 2.23, "optB88-vdW": 2.26, "RPBE": 2.18, "range": "0.08 eV, 4% of their mean size (0.03 eV without RPBE)"}, "top_above_the_free_molecule_eV": {"rev-vdW-DF2": 1.99, "r²SCAN+rVV10": 1.93, "optB88-vdW": 1.93, "RPBE": 2.34, "range": "0.41 eV, 20% of their mean size (0.06 eV without RPBE)", "signs": "agree"}, "reaction_energy_eV": {"rev-vdW-DF2": -0.8, "r²SCAN+rVV10": -0.98, "optB88-vdW": -0.81, "RPBE": -0.74, "range": "0.24 eV, 29% of their mean size (0.18 eV without RPBE)", "signs": "agree"}, "rates": {"about": "By transition-state theory, at kT/h over the highest in free energy of the top and the two sides, with no tunnelling, diffusion or count of equivalent paths. Where two fragments meet, a constant is per site, and is to be multiplied by both coverages. The adsorbate's atoms vibrate harmonically on a rigid slab, with imaginary modes and those under 50 cm⁻¹ raised to that, which understates the entropy of what is loosely bound.", "°C": [200, 300, 400], "forward": {"rev-vdW-DF2_zero_point_change_to_the_top_eV": -0.13, "rev-vdW-DF2_prefactor_over_the_top_at_300_°C_per_s": "3.1e+12", "log10_rate_constant_per_s": {"rev-vdW-DF2": [-10.2, -6.2, -3.3], "r²SCAN+rVV10": [-10.0, -6.0, -3.1], "optB88-vdW": [-10.3, -6.2, -3.3], "RPBE": [-9.5, -5.5, -2.8], "range": [0.8, 0.7, 0.5], "range_without_RPBE": [0.3, 0.2, 0.2]}}, "backward": {"rev-vdW-DF2_zero_point_change_to_the_top_eV": -0.05, "rev-vdW-DF2_prefactor_over_the_top_at_300_°C_per_s": "2.1e+13", "log10_rate_constant_per_s": {"rev-vdW-DF2": [-18.7, -13.1, -9.1], "r²SCAN+rVV10": [-20.4, -14.5, -10.3], "optB88-vdW": [-18.9, -13.2, -9.2], "RPBE": [-17.3, -11.9, -8.1], "range": [3.1, 2.6, 2.2], "range_without_RPBE": [1.7, 1.4, 1.2]}}, "from_the_gas": {"about": "Of an ideal gas that is trapped at every collision, and then either leaves or takes this step, on 15 sites a nm².", "collisions_per_site_and_s_at_10_Pa": [15000.0, 13000.0, 12000.0], "log10_chance_per_collision": {"rev-vdW-DF2": [-21.8, -18.0, -15.4], "r²SCAN+rVV10": [-21.1, -17.5, -14.9], "optB88-vdW": [-21.2, -17.5, -14.9], "RPBE": [-25.5, -21.1, -18.0], "range": [4.4, 3.6, 3.1], "range_without_RPBE": [0.7, 0.5, 0.5]}}}, "in_rev-vdW-DF2": {"apart": {"C2H6*": "no bond to the slab", "CH3*": "C to 1 Si"}, "along_the_path": {"before": {"eV_against_the_top_on_the_structures_mesh": -2.11, "parting_C1–C5_Å": 1.53, "bonded": "no bond to the slab"}, "top": {"eV_against_the_top_on_the_structures_mesh": 0.0, "parting_C1–C5_Å": 2.28, "bonded": "C to 1 Si"}, "after": {"eV_against_the_top_on_the_structures_mesh": -3.04, "parting_C1–C5_Å": 5.49, "bonded": "C to 1 Si (×2)"}}, "at_the_top": {"bonds_to_the_slab_Å": {"C5–Si(s)": [2.04]}, "own_bonds_Å": {"C1–H2": 1.09, "C1–H3": 1.09, "C1–H4": 1.09, "C5–H6": 1.09, "C5–H7": 1.09, "C5–H8": 1.09}, "bader_charge_e": -0.24, "bader_charges_e": {"C1": -0.05, "H2": 0.05, "H3": 0.05, "H4": 0.05, "C5": -0.53, "H6": 0.06, "H7": 0.07, "H8": 0.06}, "work_function_eV": {"clean": 4.84, "with_it": 4.31}, "moment_of_the_cell_μB": 0.45, "largest_move_of_a_slab_atom_Å": 0.2, "wavenumbers_cm-1": "670i 34 59 75 145 167 176 239 568 584 861 877 883 924 1330 1357 1379 1382 2955 3022 3106 3129 3187 3189", "structure_Å": "C1 0.00 0.00 4.29; H2 -0.91 0.23 4.85; H3 0.82 0.72 4.34; H4 0.26 -1.05 4.17; C5 -0.76 0.44 2.19; H6 -1.53 -0.26 2.50; H7 0.26 0.05 2.05; H8 -0.85 1.46 2.57; Si(s) -1.14 0.66 0.20"}}, "notes": ["In RPBE the reactant lies above the free molecule at this structure, so that method's rates here mean little.", "No barrier was sought between the gas and its adsorbed state."], "run_times": ["a search for a fragment's poses with the learned potential PET-MAD (104 atoms): 370 s on 16 vCPUs (Intel Xeon).", "a search for a step's saddles with the learned potential PET-MAD (104 atoms): 3,307 s on 16 vCPUs (Intel Xeon).", "rev-vdW-DF2 search for a saddle and its ends in our DFT code, with the learned potential PET-MAD choosing the steps, 3 runs (104 atoms): 1,081 to 4,614 s each on 16 vCPUs (AMD EPYC, Intel Xeon).", "rev-vdW-DF2 relaxation of a slab in our DFT code (96 atoms): 34 s on 16 vCPUs (AMD EPYC).", "rev-vdW-DF2 single point on a slab in our DFT code, with a search for lower electronic states, 4 runs (96 to 104 atoms): 30 to 585 s each on 16 vCPUs (AMD EPYC, Intel Xeon).", "r²SCAN+rVV10 single point on a slab in our DFT code, with a search for lower electronic states, 3 runs (96 to 104 atoms): 138 to 867 s each on 16 vCPUs (AMD EPYC, Intel Xeon).", "optB88-vdW single point on a slab in our DFT code, with a search for lower electronic states, 3 runs (96 to 104 atoms): 26 to 406 s each on 16 vCPUs (AMD EPYC, Intel Xeon).", "RPBE single point on a slab in our DFT code, with a search for lower electronic states, 3 runs (96 to 104 atoms): 19 to 282 s each on 16 vCPUs (AMD EPYC, Intel Xeon).", "searches for saddles and their ends with a learned potential, and not DFT (104 atoms): 8 s on one shared H100.", "rev-vdW-DF2 force constants of an adsorbate by finite differences in our DFT code, 4 runs (104 atoms): 445 to 1,789 s each on 16 vCPUs (AMD EPYC, Intel Xeon)."]}